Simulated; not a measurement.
{"title": "SiH₂Cl₂(g) → SiH₂Cl* + Cl*, at the two atoms of one dimer (bare Si and bare Si) on otherwise H-covered Si(001)-2×1, with one As atom in the nearest like top site that isn't bonded to the site", "sort": "dissociative adsorption", "process": "epitaxy on Si from the vapour, or its doping, pretreatment or contamination", "equation": "SiH₂Cl₂(g) → SiH₂Cl* + Cl*", "surface": "H-covered Si(001)-2×1, with one As atom in the nearest like top site that isn't bonded to the site: rows of dimers, eight to a cell. Each dangling bond bears H, except on As and at the reacting site. The site is the two atoms of one dimer (Si and Si), which are bare. What it costs to uncover a site isn't counted. In the equation, * marks a group on the surface.", "molecules": ["dichlorosilane"], "series": [{"series": "dissociative adsorption, as a guest atom changes (reaction: SiH₂Cl₂(g) → SiH₂Cl* + Cl*; crystal: Si; face: (001)-2×1; cover of the other sites: H; at the two atoms of one dimer (bare Si and bare Si))", "what_changes": "a guest atom", "here": "with one As atom in the nearest like top site that isn't bonded to the site"}, {"series": "dissociative adsorption, as the reaction changes (crystal: Si; face: (001)-2×1; cover of the other sites: H; a guest atom: with one As atom in the nearest like top site that isn't bonded to the site; at the two atoms of one dimer (bare Si and bare Si))", "what_changes": "the reaction", "here": "SiH₂Cl₂(g) → SiH₂Cl* + Cl*"}], "method": {"slab": "The slab has 7 atomic layers, and was built at the bulk's r²SCAN+rVV10 lattice constants. Its lowest two layers are held, as is the underside's ending of H. The top's reconstruction and cover were chosen, and weren't tested against others. For this record DFT relaxed all but the 64 held atoms of the slab's 157 (Si₁₁₁AsH₄₅), in a periodic cell of 15.37 by 15.37 Å at 90° (2.36 nm²) that is 27.5 Å high.", "dft": "Plane-wave PAW DFT in our DFT code, with a cutoff of 510 eV (around which the plane waves fade out), the single k-point (0.25, 0.25), Gaussian smearing of 0.02 eV and a dipole correction. Each gas is one molecule in a box, at the same cutoff. Structures were converged on r²SCAN+rVV10's own forces, to 0.03 eV/Å unless a doubt says otherwise, by our optimiser, in which a learned potential only chooses the next point. Each energy is then a single point with a search for lower electronic states, magnetic ones included. The values in HSE06-D3(BJ), rev-vdW-DF2 and RPBE are such single points on r²SCAN+rVV10's structures, and not those methods' own minima or saddles. RPBE has no dispersion term, so can put a state that dispersion binds, as it does a large adsorbed molecule, far too high.", "search": "Paths were searched with the potential PET-MAD (PET-MAD-S 1.6, learned from r²SCAN without spin), with D3(BJ) added. From 2 choices of reacting atoms it relaxed 112 poses with the bonds half made, tried to climb from 16 of them to saddles, and drove the bonds from 10 other starts, and found 10 paths, repeats included. 5 of the lowest paths were then tried in DFT. The record gives one that runs downhill from the gas if there is one, and otherwise the lowest, preferring those without side reactions. Each saddle has a negative curvature in DFT, and was followed down on both sides. A lower path, or another reaction altogether, may exist. Any barrier between the gas and the path's start wasn't searched for in DFT.", "zero_point_terms": "They are harmonic, from the vibrations of 11 atoms at and around the reacting bonds, with all the others held. Each is for r²SCAN+rVV10's own states, and needn't suit a method whose value is between others.", "warnings": "The optimiser's points go through the program's interface for dynamics, which can warn of a trajectory's energy whenever the search jumps to an unrelated structure. A real change of electronic state at a given structure shows against its single point, and is then listed as a doubt."}, "known_errors": ["This sort of step missed our check against measurements. Against 3 measured activation energies of hydrides' and HCl's sticking on Si(001) and Ge(001), with zero-point terms added and the lowest of our mechanisms for each, r²SCAN+rVV10 was off by 0.33 eV on average (98% of their mean size), and too low in each. On the same structures the error was 0.26 eV (77%) in HSE06-D3(BJ), 0.21 eV (62%) in rev-vdW-DF2, 0.19 eV (57%) in RPBE. An apparent activation energy of sticking is only a rough measure of the saddle's energy from the gas.", "In 94 random steps of this kind, a second search with two to four times the tries found a path more than 0.1 eV lower, or one with no barrier, in 6, where barriers averaged 1.0 eV. Six slower ones hadn't ended, and neither search can find a mechanism that wasn't among its routes.", "On our structures, mostly of non-metals, VASP's single points repeated 133 of r²SCAN+rVV10's barriers to 0.008 eV on average (1% of their mean size), and 159 reaction energies to 0.012 eV (1%). A finer k-mesh moved such values by under 0.01 eV on average (under 1%), and by 0.17 eV at most.", "Energies are electronic ones, extrapolated to no smearing, with no zero-point, thermal or entropy terms and no spin–orbit coupling. They hold for this slab and coverage, and the slab's size wasn't varied for this case."], "reacting_bonds": {"site_and_mechanism": "SiH₂Cl goes to a surface Si atom and Cl to the other", "bonds_to_form": ["Si158–Si11", "Cl159–Si12"], "bonds_to_break": ["Si158–Cl159"]}, "outcome": "One saddle was found on the path.", "values": [{"quantity": "barrier", "definition": "The energy of the saddle less that of the path's start.", "eV": {"r²SCAN+rVV10": 0.06, "HSE06-D3(BJ)": 0.02, "rev-vdW-DF2": 0.09, "RPBE": 0.09}, "agreement": "The slab's 3 methods with dispersion span 0.07 eV.", "zero_point_term_to_add_eV": {"r²SCAN+rVV10": -0.01}}, {"quantity": "saddle's energy from the gas", "definition": "The energy of the saddle less that of the reactants apart. It's negative where the saddle lies below the gas's level.", "eV": {"r²SCAN+rVV10": -0.36, "HSE06-D3(BJ)": -0.54, "rev-vdW-DF2": -0.33, "RPBE": 0.18}, "agreement": "The slab's 3 methods with dispersion agree on the sign, and span 0.21 eV, or 58% of r²SCAN+rVV10's value. RPBE, without dispersion, has the opposite sign to r²SCAN+rVV10.", "zero_point_term_to_add_eV": {"r²SCAN+rVV10": 0.0}}, {"quantity": "reverse barrier", "definition": "The energy of the saddle less that of the path's end.", "eV": {"r²SCAN+rVV10": 2.07, "HSE06-D3(BJ)": 2.06, "rev-vdW-DF2": 1.93, "RPBE": 1.86}, "agreement": "The slab's 3 methods with dispersion span 0.14 eV, or 7% of r²SCAN+rVV10's value.", "zero_point_term_to_add_eV": {"r²SCAN+rVV10": -0.02}}, {"quantity": "largest rise", "definition": "Each method's own largest rise from one state to a later one, between the reactants and the products, among the states that it calculated. In r²SCAN+rVV10 it's from the path's start to the saddle.", "eV": {"r²SCAN+rVV10": 0.06, "HSE06-D3(BJ)": 0.02, "rev-vdW-DF2": 0.09, "RPBE": 0.18}, "agreement": "The slab's 3 methods with dispersion span 0.07 eV.", "zero_point_term_to_add_eV": {"r²SCAN+rVV10": -0.01}}, {"quantity": "adsorption energy", "definition": "The energy of the path's start less that of the reactants apart. It's negative where the gas binds, before it reacts. Only places near the reacting sites were searched.", "eV": {"r²SCAN+rVV10": -0.41, "HSE06-D3(BJ)": -0.56, "rev-vdW-DF2": -0.42, "RPBE": 0.1}, "agreement": "The slab's 3 methods with dispersion agree on the sign, and span 0.15 eV, or 37% of r²SCAN+rVV10's value. RPBE, without dispersion, has the opposite sign to r²SCAN+rVV10.", "zero_point_term_to_add_eV": {"r²SCAN+rVV10": 0.01}}, {"quantity": "reaction energy", "definition": "The energy of the path's end less that of the reactants apart. It's negative where the step releases energy. The product is the minimum in which this path ends, and may not be the lowest.", "eV": {"r²SCAN+rVV10": -2.42, "HSE06-D3(BJ)": -2.6, "rev-vdW-DF2": -2.26, "RPBE": -1.68}, "agreement": "The slab's 3 methods with dispersion agree on the sign, and span 0.34 eV, or 14% of r²SCAN+rVV10's value. RPBE, without dispersion, has the same sign as r²SCAN+rVV10.", "zero_point_term_to_add_eV": {"r²SCAN+rVV10": 0.02}}], "rate_constants": {"about": "log₁₀ of rates in s⁻¹ over one saddle at one site, by harmonic transition-state theory. Each takes its method's energies, and r²SCAN+rVV10's quantum vibrations of the atoms that the zero-point terms cover, with those under 50 cm⁻¹ raised to that. The spread is that of the methods with dispersion. It isn't the whole error, since tunnelling, other paths, anharmonic motion and the other atoms' entropy are left out. None is given where a barrier is too low for the theory, or from a molecule that the method binds by under 3kT. They haven't been checked against measurements, and aren't rates of growth or etching.", "tables": [{"of": "From the gas over the saddle. It's for a free site and an ideal gas at 1 Torr, and holds while adsorbed molecules mostly desorb again. None is given where they would mostly fill the site.", "rates": [{"celsius": 400, "log10_per_second": {"r²SCAN+rVV10": 3.3, "HSE06-D3(BJ)": 4.6, "rev-vdW-DF2": 3.0, "RPBE": -0.8}, "spread_in_decades": 1.6}, {"celsius": 600, "log10_per_second": {"r²SCAN+rVV10": 2.9, "HSE06-D3(BJ)": 3.9, "rev-vdW-DF2": 2.7, "RPBE": -0.3}, "spread_in_decades": 1.2}, {"celsius": 800, "log10_per_second": {"r²SCAN+rVV10": 2.6, "HSE06-D3(BJ)": 3.5, "rev-vdW-DF2": 2.5, "RPBE": 0.1}, "spread_in_decades": 1.0}, {"celsius": 1000, "log10_per_second": {"r²SCAN+rVV10": 2.5, "HSE06-D3(BJ)": 3.2, "rev-vdW-DF2": 2.4, "RPBE": 0.4}, "spread_in_decades": 0.8}]}, {"of": "From the path's start over the saddle. The molecule can desorb instead, so this doesn't rank gases by how readily they react.", "rates": [{"celsius": 400, "log10_per_second": {"r²SCAN+rVV10": 11.4, "HSE06-D3(BJ)": null, "rev-vdW-DF2": 11.2, "RPBE": null}}, {"celsius": 600, "log10_per_second": {"r²SCAN+rVV10": 11.5, "HSE06-D3(BJ)": null, "rev-vdW-DF2": 11.3, "RPBE": null}}, {"celsius": 800, "log10_per_second": {"r²SCAN+rVV10": 11.5, "HSE06-D3(BJ)": null, "rev-vdW-DF2": 11.4, "RPBE": null}}, {"celsius": 1000, "log10_per_second": {"r²SCAN+rVV10": 11.6, "HSE06-D3(BJ)": null, "rev-vdW-DF2": 11.5, "RPBE": null}}]}, {"of": "Backwards from the path's end over the saddle.", "rates": [{"celsius": 400, "log10_per_second": {"r²SCAN+rVV10": -3.1, "HSE06-D3(BJ)": -3.0, "rev-vdW-DF2": -2.0, "RPBE": -1.5}, "spread_in_decades": 1.1}, {"celsius": 600, "log10_per_second": {"r²SCAN+rVV10": 0.5, "HSE06-D3(BJ)": 0.5, "rev-vdW-DF2": 1.3, "RPBE": 1.7}, "spread_in_decades": 0.8}, {"celsius": 800, "log10_per_second": {"r²SCAN+rVV10": 2.7, "HSE06-D3(BJ)": 2.7, "rev-vdW-DF2": 3.3, "RPBE": 3.7}, "spread_in_decades": 0.6}, {"celsius": 1000, "log10_per_second": {"r²SCAN+rVV10": 4.2, "HSE06-D3(BJ)": 4.3, "rev-vdW-DF2": 4.8, "RPBE": 5.0}, "spread_in_decades": 0.6}]}]}, "notes": ["In the potential, 1 of the 10 paths that were found reached the product with no saddle.", "HSE06-D3(BJ)'s values are less sure, since the program warned of the surface before the step (dispersion reference change)."], "states": {"about": "All of these are r²SCAN+rVV10's, unless a key names another method. An atom's number is its place in the cell, and a bonded neighbour is any atom within about 1.3 times the sum of the covalent radii, which at a saddle can be a mere contact. Energies count from the surface before the step, with any arriving gas far away. An imaginary wavenumber is from DFT's curvature along a direction that the optimiser's model gave, so its size is a lower limit. Stiff vibrations are the harmonic ones above 1300 cm⁻¹, of the atoms around the reacting bonds alone. Bader's charges are left out where their basins were doubtful, and on a slab with covalent bonds between like atoms, where their signs can mislead. Löwdin's are on another scale, and are too positive by the electrons that their orbitals miss, as their mean shows. A slab's gap and edges are those of the whole thin slab at its k-points, surface states and underside included, so they aren't the material's own. Those points omit Γ, so they can overstate even the slab's gap, and serve only to compare states. Where a molecule has no bound empty level, its LUMO is a state of its box. The dipole is the whole cell's, and is positive where its positive end is on top.", "in_order": [{"state": "the surface before the step", "is": "a minimum", "bonded_neighbours_Å": {"Si11": "Si12 2.29, Si27 2.34, Si23 2.34", "Si12": "Si11 2.29, Si24 2.37, Si28 2.38"}, "loewdin_charges_e": {"Si11": 0.2, "Si12": -0.14, "mean of all atoms": 0.04}, "gap_eV": {"r²SCAN+rVV10": 1.13, "HSE06-D3(BJ)": 1.52}, "band_edges_from_the_vacuum_eV": {"r²SCAN+rVV10": {"highest_filled": -5.17, "lowest_empty": -4.03}, "HSE06-D3(BJ)": {"highest_filled": -5.35, "lowest_empty": -3.83}}, "dipole_e_Å": 0.09}, {"state": "the arriving gas", "is": "a molecule of SiH₂Cl₂", "lengths_Å": {"Si158–Cl159": 2.04}, "stiff_vibrations_per_cm": [2268, 2280], "bonded_neighbours_Å": {"Si158": "H161 1.47, H162 1.47, Cl159 2.04, Cl160 2.04", "Cl159": "Si158 2.04"}, "loewdin_charges_e": {"Si158": 0.97, "Cl159": -0.24, "mean of all atoms": 0.07}, "homo_lumo_gap_eV": {"r²SCAN+rVV10": 7.38, "HSE06-D3(BJ)": 8.03}}, {"state": "the path's start", "is": "a minimum", "energy_eV": -0.41, "lengths_Å": {"Si158–Si11": 3.61, "Cl159–Si12": 2.67, "Si158–Cl159": 2.1}, "stiff_vibrations_per_cm": [2283, 2318], "bonded_neighbours_Å": {"Si11": "Si12 2.35, Si23 2.39, Si27 2.39", "Si12": "Si24 2.34, Si28 2.34, Si11 2.35, Cl159 2.67", "Si158": "H161 1.47, H162 1.47, Cl160 2.04, Cl159 2.10", "Cl159": "Si158 2.10, Si12 2.67"}, "loewdin_charges_e": {"Si11": -0.23, "Si12": 0.26, "Si158": 0.94, "Cl159": -0.15, "mean of all atoms": 0.04}, "gap_eV": {"r²SCAN+rVV10": 1.48, "HSE06-D3(BJ)": 1.89}, "dipole_e_Å": 0.29}, {"state": "the saddle", "is": "a saddle", "energy_eV": -0.36, "lengths_Å": {"Si158–Si11": 2.99, "Cl159–Si12": 2.37, "Si158–Cl159": 2.18}, "angles_deg": {"Cl159–Si158–Si11": 83, "Si158–Cl159–Si12": 101}, "imaginary_wavenumber_per_cm": 60, "stiff_vibrations_per_cm": [2268, 2321], "bonded_neighbours_Å": {"Si11": "Si12 2.36, Si23 2.38, Si27 2.38", "Si12": "Si24 2.34, Si28 2.34, Si11 2.36, Cl159 2.37", "Si158": "H161 1.46, H162 1.47, Cl160 2.09, Cl159 2.18", "Cl159": "Si158 2.18, Si12 2.37"}, "loewdin_charges_e": {"Si11": -0.22, "Si12": 0.28, "Si158": 0.86, "Cl159": -0.08, "mean of all atoms": 0.04}, "gap_eV": {"r²SCAN+rVV10": 1.64, "HSE06-D3(BJ)": 2.07}, "dipole_e_Å": 0.07}, {"state": "the path's end", "is": "a minimum", "energy_eV": -2.42, "lengths_Å": {"Si158–Si11": 2.34, "Cl159–Si12": 2.08, "Si158–Cl159": 3.92}, "stiff_vibrations_per_cm": [2204, 2222], "bonded_neighbours_Å": {"Si11": "Si158 2.34, Si27 2.37, Si23 2.37, Si12 2.41", "Si12": "Cl159 2.08, Si24 2.35, Si28 2.35, Si11 2.41", "Si158": "H162 1.48, H161 1.48, Cl160 2.07, Si11 2.34", "Cl159": "Si12 2.08"}, "loewdin_charges_e": {"Si11": -0.04, "Si12": 0.38, "Si158": 0.64, "Cl159": -0.24, "mean of all atoms": 0.04}, "gap_eV": {"r²SCAN+rVV10": 1.95, "HSE06-D3(BJ)": 2.4}, "dipole_e_Å": -0.09}]}, "structures": {"about": "Positions in Å of the reacting groups and the atoms that hold them, with the vacuum along +z. The slab is periodic in its plane, so two bonded atoms may be printed a cell apart. The minima and saddles are r²SCAN+rVV10's.", "the path's start": "Si11 8.23 7.66 15.22; Si12 10.50 7.69 14.64; Si23 7.84 5.79 13.78; Si24 11.40 5.73 13.73; Si27 7.80 9.54 13.81; Si28 11.42 9.65 13.75; Si158 10.15 6.92 18.19; Cl159 11.72 7.66 17.01; Cl160 11.02 6.30 19.93; H161 9.25 8.05 18.47; H162 9.57 5.77 17.49", "the saddle": "Si11 8.27 7.65 15.16; Si12 10.58 7.69 14.70; Si23 7.82 5.77 13.77; Si24 11.41 5.73 13.74; Si27 7.79 9.55 13.80; Si28 11.42 9.65 13.75; Si158 9.30 7.41 17.96; Cl159 11.23 7.67 16.98; Cl160 10.10 7.21 19.88; H161 8.56 8.67 18.05; H162 8.75 6.08 17.69", "the path's end": "Si11 8.40 7.65 14.97; Si12 10.81 7.68 14.94; Si23 7.83 5.71 13.74; Si24 11.41 5.75 13.74; Si27 7.79 9.61 13.79; Si28 11.42 9.62 13.77; Si158 7.67 7.51 17.19; Cl159 11.58 7.63 16.87; Cl160 8.29 9.19 18.23; H161 6.19 7.45 17.27; H162 8.25 6.32 17.86"}, "run_times": ["relaxations with the learned potential PET-MAD and D3(BJ) (157 atoms): 88 s on 8 vCPUs (AMD EPYC).", "search for the step's paths with the learned potential PET-MAD and D3(BJ) (162 atoms): 3,200 s on 16 vCPUs (AMD EPYC).", "r²SCAN+rVV10 relaxation in our DFT code, with the learned potential PET-MAD choosing the steps, 4 runs (157 to 162 atoms): 72 to 297 s each on 16 vCPUs (AMD EPYC).", "r²SCAN+rVV10 single point in our DFT code, with a search for lower electronic states, 7 runs (157 to 162 atoms): 130 to 295 s each on 16 vCPUs (AMD EPYC).", "r²SCAN+rVV10 relaxation of a molecule in our DFT code, with the learned potential PET-MAD choosing the steps (5 atoms): 17 s on 8 vCPUs (AMD EPYC).", "r²SCAN+rVV10 single point of a molecule in our DFT code, with a search for lower electronic states (5 atoms): 21 s on 8 vCPUs (AMD EPYC).", "r²SCAN+rVV10 search for saddles and their ends in our DFT code, with the learned potential PET-MAD choosing the steps (162 atoms): 1,684 s on 16 vCPUs (AMD EPYC).", "rev-vdW-DF2 single point of a molecule in our DFT code, with a search for lower electronic states (5 atoms): 11 s on 8 vCPUs (AMD EPYC).", "RPBE single point of a molecule in our DFT code, with a search for lower electronic states (5 atoms): 7 s on 8 vCPUs (AMD EPYC).", "HSE06-D3(BJ) single point of a molecule in our DFT code, with a search for lower electronic states (5 atoms): 16 s on 8 vCPUs (AMD EPYC).", "rev-vdW-DF2 single point in our DFT code, with a search for lower electronic states (157 atoms): 116 s on 16 vCPUs (AMD EPYC).", "RPBE single point in our DFT code, with a search for lower electronic states (157 atoms): 60 s on 16 vCPUs (AMD EPYC).", "HSE06-D3(BJ) single point in our DFT code, with a search for lower electronic states (157 atoms): 23 s on one H200.", "rev-vdW-DF2 single points on 3 structures in our DFT code, with a search for lower electronic states (162 atoms): 222 s on 16 vCPUs (AMD EPYC).", "RPBE single points on 3 structures in our DFT code, with a search for lower electronic states (162 atoms): 288 s on 16 vCPUs (AMD EPYC).", "HSE06-D3(BJ) single points on 3 structures in our DFT code, with a search for lower electronic states (162 atoms): 65 s on one H200.", "r²SCAN+rVV10 force constants by finite differences in our DFT code, 4 runs (157 to 162 atoms): 549 to 1,395 s each on 16 vCPUs (AMD EPYC).", "r²SCAN+rVV10 force constants by finite differences in our DFT code (5 atoms): 58 s on 8 vCPUs (AMD EPYC)."]}